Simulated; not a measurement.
{"formula": "NdMnO3", "space_group": "Pnma", "property": "refractive index and optical absorption", "method": {"name": "r²SCAN+U by independent particles, moved to HSE06's gap, without excitons, local fields, phonons or spin–orbit coupling", "program": "our DFT code", "known_error": "We have no test on magnets or with 4f electrons held in the core, and in our tests on 54 other crystals with direct gaps over 1.2 eV, it missed the refractive index measured below the gap by 3% on average."}, "notes": ["HSE06 can hold up moments and open a false gap in a compound that is really a metal, as many with one d electron or a mixed valence are.", "The onsets share the error of HSE06's gap. In our tests on 44 magnetic insulators of 3d metals, HSE06 missed the measured gap, mostly an edge of absorption, by 0.7 eV on average, and was usually too wide.", "Coordinates of k are in the reciprocal axes of the conventional cell.", "The remaining notes are on the crystal's structure and ground state.", "Nd is calculated as trivalent, with its 4f electrons held in the core, so their moment and levels are left out. Its PAW file is pslibrary's, regenerated with an added f projector that was set by agreement with VASP.", "In our tests on oxides, the gap in r²SCAN with a U missed measured ones by 0.5 eV on average, and was about as often too wide as too narrow.", "r²SCAN+U can choose the wrong magnetic order, or give one to a crystal that really has none."], "caution": "Some of these results are doubtful; see the notes after them.", "values": {"refractive_index_at_long_wavelengths": 2.31, "electronic_permittivity": 5.35, "refractive_index_at_589_nm": 2.52, "refractive_index_at_589_nm_by_polarisation": {"along a": 2.53, "along b": 2.39, "along c": 2.63}, "birefringence_at_long_wavelengths": 0.125, "birefringence_at_589_nm": 0.24, "abbe_number": null, "onset_of_direct_absorption_at_1_per_μm_eV": 2.49, "onset_above_band_gap_eV": 0.98, "onset_of_direct_absorption_at_10_per_μm_eV": 2.78, "direct_absorption_at_589_nm_per_μm": 0.047, "efficiency_of_an_ideal_solar_cell_0.5_μm_thick_by_direct_absorption_percent": 7.7}, "structure": {"cell": {"a": 5.852, "b": 7.594, "c": 5.436}, "sites": [["Nd", "4c", 0.071, 0.25, 0.4854], ["Mn", "4a", 0, 0, 0], ["O", "4c", 0.4769, 0.25, 0.5907], ["O", "8d", 0.1838, 0.5456, 0.7145]], "relaxed_in": "r²SCAN+U (U = 1.7 eV on Mn)", "starting_structure": "a measured one from the Crystallography Open Database"}, "ground_state": {"method": "r²SCAN+U", "program": "our DFT code", "energy_above_hull_meV_per_atom": 0, "magnetic_order_without_4f_moments": "ferromagnetic"}, "notes_on_the_results": {"notes": ["Every transition is moved up by 1.32 eV, which makes the least direct gap 1.54 eV, as in HSE06. The band gap in HSE06 is 1.51 eV, and without phonons nothing is absorbed between the two.", "The transition across r²SCAN+U's least direct gap, at a point near k = (0, 0, 0.13), is forbidden or nearly so: its Kane energy 2|p|²/m is under 0.01 eV. No transition at that point up to 3.0 eV higher has a mean Kane energy of 1 eV.", "Direct absorption that is under 1 per μm, but can still matter in a thick piece, begins at the least direct gap of 1.54 eV.", "Some polarisation reaches 1 per μm at 2.48 eV, and at 2.79 eV all of them do, a spread of 0.31 eV. By axis, it is first reached at 2.48 eV along a, 2.79 eV along b and 2.49 eV along c.", "Up to 9 eV, the mean ε₂, smoothed, has a peak of 5.3 at 3.4 eV.", "Light of 589 nm lies above the direct gap, so the index there is the real part of a complex one, which we haven't tested and which can change fast with the wavelength. The mean index rises by 0.4035 from 656 to 486 nm, for an Abbe number of 3.8, which doesn't count, since the crystal absorbs at or near those wavelengths.", "Sunlight (AM1.5G) offers 28.5 mA/cm² above the band gap of 1.51 eV, of which a film 500 nm thick on a mirror, with no reflection at its front, absorbs 7.1. With only the radiative loss of a perfect absorber with that gap, a film's efficiency would be 7.7%. That is as uncertain as the absorption near the edge.", "The shift exceeds the gap that it corrects, so the strength of the absorption near the edge is uncertain. Where that absorption is strong, the index is uncertain too, even at long wavelengths. In a magnet one shift for all transitions is crude, and those within an ion's own shell, which colour many such crystals, are missing. The 4f electrons of Nd are held in the core, so every transition from or to them is missing, and the real crystal can absorb light below these onsets.", "The remaining notes are on the crystal's structure and ground state.", "The gap depends on the magnetic order: on the k-points of the final runs in r²SCAN+U, an order with opposed spins at +5.6 meV per Mn has a gap about 1.1 eV wider than the given order's."]}, "run_times": {"this_property": ["Our DFT code, HSE06 single point with band energies (20 atoms, 36 k-points, bands at 8 k-points, spin-polarised): 7.2 min on 16 vCPUs (AMD EPYC).", "Our DFT code, r²SCAN+U single point with independent-particle optics, 2 runs (20 atoms, 160 k-points, spin-polarised): 36 s (1 k-point for the optics, 64 empty bands) and 8.8 min (95 empty bands) on 16 vCPUs (AMD EPYC).", "Together these used 4.4 vCPU-hours."]}}